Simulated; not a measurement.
{"formula": "MgMn5Cl12", "space_group": "C2/m", "property": "refractive index and optical absorption", "method": {"name": "r²SCAN+U+rVV10 by independent particles, moved to HSE06's gap, without excitons, local fields, phonons or spin–orbit coupling", "program": "dft", "known_error": "We have no test on magnets, and in our tests on 54 other crystals with direct gaps over 1.2 eV, it missed the refractive index measured below the gap by 3% on average."}, "notes": ["In a magnet one shift for all transitions is crude, and those within an ion's own shell, which colour many such crystals, are missing. Local fields would lower the index and the absorption most for light polarised perpendicular to its layers. In our tests on four layered semiconductors, that index less the one within the layers was 0.2 to 0.6 too high, so a large birefringence may be half the real one, and a small one many times too small or of the wrong sign.", "The onsets share the error of HSE06's gap. We have no test on such salts of divalent manganese, and in our tests on ten ionic halides without moments, to which it gave 4 to 6 eV, HSE06 was 1.1 to 2.6 eV narrower than the measured band gap.", "Coordinates of k are in the reciprocal axes of the conventional cell.", "The remaining notes are on the crystal's structure and ground state.", "In our tests on five chlorides and bromides, the gap in r²SCAN with a U was up to 1.5 eV too narrow.", "r²SCAN+U+rVV10 can choose the wrong magnetic order, or give one to a crystal that really has none."], "caution": "The crystal's structure or ground state is in some doubt; see the notes after the results.", "structure": {"cell": {"a": 6.374, "b": 11.039, "c": 11.821, "beta": 100.35}, "sites": [["Mg", "2a", 0, 0, 0], ["Mn", "2d", 0, 0.5, 0.5], ["Mn", "4g", 0, 0.3333, 0], ["Mn", "4h", 0, 0.1667, 0.5], ["Cl", "4i", 0.1268, 0, 0.3802], ["Cl", "4i", 0.2891, 0, 0.8814], ["Cl", "8j", 0.2038, 0.1643, 0.1186], ["Cl", "8j", 0.1266, 0.3333, 0.3798]], "relaxed_in": "r²SCAN+U+rVV10 (U = 1.7 eV on Mn)", "starting_structure": "a guess, made by putting other elements into another crystal's structure, and relaxing or resizing it with learned potentials"}, "values": {"refractive_index_at_long_wavelengths": 1.8, "electronic_permittivity": 3.24, "refractive_index_at_589_nm": 1.83, "refractive_index_at_589_nm_by_polarisation": {"perpendicular to the ab plane": 1.8, "along b": 1.84, "along a": 1.84}, "birefringence_at_long_wavelengths": 0.043, "birefringence_at_589_nm": 0.046, "abbe_number": 42, "onset_of_direct_absorption_at_1_per_μm_eV": 5.52, "onset_above_band_gap_eV": 0.89, "onset_of_direct_absorption_at_10_per_μm_eV": 6.52, "direct_absorption_at_589_nm_per_μm": 0, "efficiency_of_an_ideal_solar_cell_0.5_μm_thick_by_direct_absorption_percent": 0.0}, "ground_state": {"method": "r²SCAN+U+rVV10", "program": "dft", "energy_above_hull_meV_per_atom": 1, "magnetic_order": "ferrimagnetic", "kind_of_order_is_decided_in_this_method": false}, "notes_on_the_results": {"notes": ["Every transition is moved up by 0.76 eV, which makes the least direct gap 4.85 eV, as in HSE06. The band gap in HSE06 is 4.63 eV, and without phonons nothing is absorbed between the two. The calculated cell is nearly 3 copies of a smaller one, whose bands it folds together, so the least direct gap here may be an indirect gap of that smaller cell.", "The transition across r²SCAN+U+rVV10's least direct gap, at a point near k = (0.58, 0.22, 0.03) in this cell's folded zone, is forbidden or nearly so: its Kane energy 2|p|²/m is under 0.01 eV. The first transition at that point whose mean Kane energy is 1 eV or more lies 2.03 eV higher.", "Direct absorption that is under 1 per μm, but can still matter in a thick piece, begins at the least direct gap of 4.85 eV.", "Some polarisation reaches 1 per μm at 5.20 eV, and at 5.99 eV all of them do, a spread of 0.79 eV. The first polarisation lies perpendicular to the ab plane and the last along b, 90° apart. In between, the strongest absorption falls back to 0.90 per μm, at 5.78 eV.", "Up to 12 eV, the mean ε₂, smoothed by 0.1 eV, has peaks of 4.0 at 8.5 eV and 5.3 at 10.7 eV.", "The remaining notes are on the crystal's structure and ground state.", "The magnetic order is undecided, since the lowest states are too close to rank with confidence."]}, "run_times": {"this_property": ["HSE06 single point with band energies (18 atoms, 12 k-points, bands at 6 k-points, spin-polarised): 84 s on 16 vCPUs (Intel Xeon).", "r²SCAN+U+rVV10 single point with independent-particle optics (18 atoms, 96 k-points, 189 bands, k·p interpolation between the k-points, spin-polarised): 49 s on 16 vCPUs (AMD EPYC).", "r²SCAN+U+rVV10 single point with independent-particle optics (18 atoms, 96 k-points, 1 k-point for the optics, 65 empty bands, spin-polarised): 37 s on 16 vCPUs (AMD EPYC).", "Together these used 45 vCPU-minutes."]}}